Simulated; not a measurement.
{"formula": "Y8GeAs3Se4", "space_group": "R-3m", "property": "optical response and colour of a metal", "method": {"name": "r²SCAN", "program": "dft", "known_error": "In our tests on 21 metals, its reflectance near 633 nm missed the measured one by 4 percentage points in the median, but by 19 to 28 in copper, TiN and AuAl₂, and in an earlier test by 38 in VN."}, "notes": ["The spectrum is that of independent particles, without local fields or spin–orbit coupling. The free electrons' damping isn't calculated, but taken as 0.1 eV. The transitions between bands are smeared by 0.1 eV, and their lifetimes, which would smooth peaks and dips, are left out.", "A reflectance is a flat surface's at normal incidence, and the colour is that of its mirror reflection in daylight. They and ε are means over polarisations. The film is free-standing and has that mean ε, and the sunlight is AM1.5G. The sphere is far smaller than the wavelength, and a value for a range is a mean over photon energy.", "The lowest plasmon is taken as the first energy at which ε₁ rises through zero with an ε₂ under 2, or under 5 if that zero is sharp. The strongest peak of energy loss can lie far higher."], "structure": {"cell": {"a": 8.211, "c": 20.162}, "sites": [["Y", "6c", 0, 0, 0.2542], ["Y", "18h", 0.1652, 0.8348, 0.0789], ["Ge", "3a", 0, 0, 0], ["As", "9e", 0.5, 0, 0], ["Se", "3b", 0, 0, 0.5], ["Se", "9d", 0.5, 0, 0.5]], "relaxed_in": "r²SCAN", "starting_structure": "a calculated one from the Alexandria database"}, "values": {"unscreened_plasma_energy_of_free_electrons_eV": 4.35, "least_unscreened_plasma_energy_over_polarisations_eV": 4.21, "polarisation_of_plasmon_and_onset": "none, as they are those of the mean ε", "lowest_plasmon_eV": 1.36, "interband_onset_eV": null, "width_of_clear_window_above_plasmon_eV": 0.09, "reflectance_percent": {"450 nm": 30, "550 nm": 25, "633 nm": 25, "650 nm": 25}, "permittivity_at_633_nm": {"ε1": 5.4, "ε2": 5.2}, "interband_ε2": {"0.5 eV": 1.6, "0.75 eV": 0.57, "1 eV": 0.68, "1.25 eV": 0.74, "1.5 eV": 1.3, "2 eV": 4.9, "3 eV": 7.3, "5 eV": 7.9}, "colour_CIELAB": {"L*": 57, "a*": 3, "b*": -6, "C*": 7}, "sunlight_absorbed_by_an_opaque_piece_percent": 60, "daylight_through_a_10_nm_film_percent": 58, "width_of_hyperbolic_range_eV": 0.0, "absorption_of_a_small_sphere_in_water_um2_per_um3": {"400 to 700 nm": 12, "700 to 1350 nm": 18}, "mean_interband_ε2_from_800_to_2500_nm": 0.82}, "ground_state": {"method": "r²SCAN", "program": "dft", "energy_above_hull_meV_per_atom": 0, "magnetic_order": "none"}, "notes_on_the_results": {"notes": ["The free electrons' plasma energy is 4.35 eV (4.4 across c and 4.2 along c). With the transitions between bands, the lowest plasmon lies at 1.36 eV, where the mean ε₁ rises through zero and ε₂, with the free electrons' part, is 1.5. By axis, the lowest plasmons are: 1.36 eV across c and 1.35 eV along c.", "Up to 8 eV, the mean ε₂ of the transitions between bands has a local peak of 8.7 at 5.4 eV. It is already over 1 at 0.3 eV, the lowest energy that is looked at, so no onset is given. But it falls under 1 higher up. Counting only energies below 5 eV, it stays there longest from 0.59 eV, and that stretch ends at 1.45 eV. It stays under 1 from the plasmon up to 1.45 eV, which is a clear window of 0.09 eV, less than the transitions are smeared by.", "Between 0.5 and 5 eV, a small sphere of it in water absorbs with its most prominent peak at 1.22 eV, where its cross-section for each volume is 74 μm² per μm³ and ε is −3.5 + 1.5i for the polarisation that absorbs most. The sphere's plasmon needs ε₁ near −3.5 and a small ε₂.", "From 6.26 eV to 7.09 eV, ε₁ is negative for one polarisation and positive for another. But to count as hyperbolic it has to be larger in size than ε₂ in both, and no such range is 0.05 eV wide. Within that stretch it comes nearest at 6.72 eV, where ε is −1.2 + 7.6i across c and 1.2 + 7.2i along c."]}, "run_times": {"this_property": ["r²SCAN single point with independent-particle optics (16 atoms, 196 k-points, 256 bands, k·p interpolation between the k-points): 3.8 min on 4 vCPUs (AMD EPYC)."]}}